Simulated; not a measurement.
{"fragment": "SiH2I", "formula": "SiH2I", "covered_by": "PF3*, 7 in the cell, or 4.4 a nm²", "face": "IrSi(011)", "about": "Part of a network of reactions for the thermal atomic layer deposition of IrSi on itself. The slab was cut from the crystal at rev-vdW-DF2's lattice (a = 5.556, b = 3.295, c = 6.265 Å), and is 7.4 Å thick, with its lowest 50% of atoms held and Si outermost. In rev-vdW-DF2 it had the lowest surface energy, by only 1 to 3%, of 38 endings of 9 low-index faces that aren't polar, each in its smallest cell, at chemical potentials midway between those of the film's equilibria with its two neighbouring solids. In rev-vdW-DF2's tests of this slab with Cl, CO and an adatom, a finer k-mesh than the energies' moved an energy of adsorption by up to 0.03 eV (1.6%), and more held layers by 0.07 eV (4.1%), where the percentages are of those energies' mean size.", "method": "Plane-wave PAW DFT in our DFT code. rev-vdW-DF2 made the structures and vibrations, from starts that learned potentials proposed, and r²SCAN+rVV10, optB88-vdW and RPBE are single points on those structures. optB88-vdW is close kin to rev-vdW-DF2, so their agreement shows little. RPBE has no dispersion, so it binds large fragments too weakly, to the slab and to each other. A star marks what is adsorbed. Energies are electronic, with no zero-point energy unless they say so. PET-MAD ran with D3 dispersion. The slab is Ir48Si48, with its lowest 48 atoms held, in a cell of 1.57 nm² by 25 Å, with a dipole correction. Its k-mesh is 2×2 shifted for structures and 2×2 shifted for energies, which are extrapolated from a Gaussian smearing of 0.2 eV. Each energy had a search for lower electronic states. rev-vdW-DF2's also tested for a magnet, and the other methods have spin only where it found one. In a bond or a structure the slab's atoms are marked (s) and the layer's (l), and z is from the slab's highest atom under the layer alone. Atoms count as bonded within 1.22 times the sum of their covalent radii plus 0.1 Å, and hollows of different stacking aren't told apart. Wavenumbers are with the slab held still, so by the reduced mass the stretch of a bond to one of its atoms is too low, by up to about half where that atom is much the lighter. The layer is held still too, so the stretch of a heavy atom's bond to one of its light atoms can be several times too low. The layer's copies are spectators, and whatever the equation names is added to them. Every structure has that same count, which stay whole on the slab but are arranged anew, and its energy is taken against the layer alone, as its own search arranged it, which needn't be the lowest way. What is added can squeeze the spectators into the rest of a small cell, which can cost more than on a wide face at this coverage. Only a metal atom that is added, bare or in a complex, may bond to spectators, and not if one of its ligands is their like. Any other bond to one counts as another species, and so as another step. Whether such a layer would form, or last at a process's temperature, isn't tested here.", "the_layer_alone_in_rev-vdW-DF2": {"copies_by_their_bonds": {"P to 1 Ir": 7}}, "known_errors": ["Against 9 binding energies of H, O and small molecules on Ru, Rh and Ir, derived from measurements, the mean absolute error was 0.33 eV (29% of the mean size) in rev-vdW-DF2, 0.49 (43%) in r²SCAN+rVV10, 0.33 (29%) in optB88-vdW and 0.29 (25%) in RPBE. In rev-vdW-DF2, all of them were too strong. RPBE's error is mostly that of NH₃ and two alkanes, which it binds too weakly or not at all. In rev-vdW-DF2, 7 differences between them of over 0.2 eV (0.61 on average) were 25% off, and 100% had the right sign. So rev-vdW-DF2 missed our pass mark (0.2 eV and 25%, with differences under 50% off and 85% right in sign). Trends between faces are barely tested. No measured case had a halogen, a precursor or a large ligand, or was on Mo or a compound.", "That check is of clean faces. Among spectators only two values were checked, water's binding among O on Ru and CO's barrier to burning among O on Rh (with 0.44 of a layer, against the measured 0.5), and the mean absolute error was 0.18 eV (20% of the mean size) in rev-vdW-DF2, 0.33 (37%) in r²SCAN+rVV10, 0.18 (21%) in optB88-vdW and 0.27 (30%) in RPBE. These are too few for a pass.", "A lower arrangement may exist. A fragment that is no step's reactant has seldom had such a start.", "Of 161 random states and tops on covered faces, a search twice as long from another seed found one lower by over 0.1 eV for 29 (18%), by 1.12 eV at most, and only a higher one for 25. It found one for 1 of the 2 that had none.", "In 14 random cases with no spin in the narrower cells, VASP's r²SCAN+rVV10 gave the saddles' heights over their two ends within 0.008 eV of this program's on average (1.0% of their mean size), and 0.04 eV at worst."], "search": "The learned potential PET-MAD relaxed 64 starts, and then 32 changes to the lowest. Some were set aside, as a spectator broke up (14 starts); it broke up (3 starts); it bonded to a spectator (2 starts); a spectator rose out of contact with the slab (1 start). Another learned potential relaxed the lowest again. DFT relaxed 5 of the proposed structures.", "reaction": "SiH4(g) + HI(g) → SiH2I* + 1.5 H2(g)", "its_energy_eV": {"covered": {"rev-vdW-DF2": -0.9, "r²SCAN+rVV10": -1.1, "optB88-vdW": -0.94, "RPBE": 0.15, "range": "1.25 eV, 162% of their mean size (0.20 eV without RPBE)", "signs": "differ, but only by RPBE's"}, "clean": {"rev-vdW-DF2": -2.59, "r²SCAN+rVV10": -2.89, "optB88-vdW": -2.45, "RPBE": -1.75}}, "rise_from_the_clean_face_eV": {"rev-vdW-DF2": 1.68, "r²SCAN+rVV10": 1.79, "optB88-vdW": 1.52, "RPBE": 1.9, "range": "0.38 eV, 22% of their mean size (0.27 eV without RPBE)", "signs": "agree"}, "in_rev-vdW-DF2": {"bonded": "Si to 1 Si; H to 1 Si", "bonded_on_the_clean_face": "Si to 2 Ir; H to 1 Ir; I to 1 Si", "bonds_to_the_slab_Å": {"Si1–Si(s)": [2.41], "H2–Si(s)": [1.81]}, "own_bonds_Å": {"Si1–H2": 1.61, "Si1–H3": 1.49, "Si1–I4": 2.49}, "bader_charge_e": -0.11, "bader_charges_e": {"Si1": 1.53, "H2": -0.63, "H3": -0.6, "I4": -0.41}, "work_function_eV": {"the_layer_alone": 5.32, "with_it": 5.39}, "wavenumbers_cm-1": "31 36 75 180 235 359 519 649 771 1024 1477 2168", "to_the_nearest_spectators_Å": ["H3–F(l) 2.39", "H2–F(l) 2.61", "Si1–F(l) 2.78"], "structure_Å": "Si1 0.00 0.00 2.10; H2 -1.46 -0.58 1.76; H3 0.88 -1.20 1.98; I4 -0.23 0.32 4.55; Si(s) 0.36 1.42 0.18; Si(s) -1.96 -0.98 0.06; F(l) 0.54 -3.50 2.54; F(l) -3.27 -2.04 2.94; F(l) 2.48 1.15 2.57"}, "doubts": ["Some of these results are doubtful; see the notes after them."], "notes_on_the_results": {"doubts": ["In rev-vdW-DF2 1 of 5 starts of SiH2I* didn't stay as they were. The lowest of those bonded to a spectator, or changed or pushed off one, 0.40 eV below the given state, which may be short-lived.", "In rev-vdW-DF2 1 of 4 starts of SiH2I* on the clean face didn't stay as they were. The lowest of those became SiH2* + I*, 0.14 eV below the given state, which may be short-lived."]}, "run_times": ["a search for a fragment's layers with the learned potential PET-MAD (144 atoms): 4,819 s on 16 vCPUs (AMD EPYC).", "anneals by molecular dynamics, and relaxations with a learned potential, and not DFT (124 atoms): 102 s on one shared H100.", "relaxations with a learned potential, and not DFT, 2 runs (124 to 128 atoms): 1 to 2 s each on one shared H100.", "rev-vdW-DF2 relaxation of a slab in our DFT code, 10 runs (124 to 128 atoms): 162 to 896 s each on 16 vCPUs (AMD EPYC, Intel Xeon).", "rev-vdW-DF2 single point on a slab in our DFT code, with a search for lower electronic states, 4 runs (124 to 128 atoms): 37 to 1,079 s each on 16 vCPUs (AMD EPYC, Intel Xeon).", "a search for a fragment's poses with the learned potential PET-MAD (100 atoms): 196 s on 16 vCPUs (AMD EPYC).", "a search for a fragment's poses among spectators with the learned potential PET-MAD (128 atoms): 490 s on 16 vCPUs (AMD EPYC).", "r²SCAN+rVV10 single point on a slab in our DFT code, with a search for lower electronic states, 2 runs (124 to 128 atoms): 171 to 262 s each on 16 vCPUs (AMD EPYC).", "optB88-vdW single point on a slab in our DFT code, with a search for lower electronic states, 2 runs (124 to 128 atoms): 59 to 70 s each on 16 vCPUs (AMD EPYC).", "RPBE single point on a slab in our DFT code, with a search for lower electronic states, 2 runs (124 to 128 atoms): 53 to 170 s each on 16 vCPUs (AMD EPYC, Intel Xeon).", "rev-vdW-DF2 force constants of an adsorbate by finite differences in our DFT code (128 atoms): 1,368 s on 16 vCPUs (Intel Xeon)."]}